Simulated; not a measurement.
{"formula": "SrRhIr", "space_group": "Imma", "property": "band gap", "method": {"name": "HSE06, without phonons or spin–orbit coupling", "program": "dft", "known_error": "In our tests HSE06 closed several narrow gaps, of up to 0.3 eV, and an optical one of 0.75 eV. A zero can also be false where the real crystal has a lower symmetry."}, "structure": {"cell": {"a": 5.288, "b": 5.53, "c": 7.788}, "sites": [["Sr", "4e", 0, 0.25, 0.6239], ["Rh", "4a", 0, 0, 0], ["Ir", "4c", 0.25, 0.25, 0.25]], "relaxed_in": "r²SCAN", "starting_structure": "a calculated one from the Alexandria database"}, "values": {"band_gap_eV": 0.0, "band_gap_with_spin_orbit_eV": null}, "ground_state": {"method": "r²SCAN", "program": "dft", "energy_above_hull_meV_per_atom": 16, "band_gap_eV": 0.0, "band_gap_with_spin_orbit_eV": 0.0, "magnetic_order": "none"}, "notes_on_the_results": {"notes": ["HSE06 with spin–orbit coupling wasn't run, since so plain a metal would have no gap with it either."]}, "run_times": {"this_property": ["HSE06 single point with band energies (6 atoms, 5×5×5 k-mesh, bands at 12 k-points): 78 s on 16 vCPUs (AMD EPYC)."]}}